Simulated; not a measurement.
{"formula": "NbC", "space_group": "Fm-3m", "property": "lattice thermal conductivity", "of": {"temperature_K": 300}, "method": {"name": "the phonons' Boltzmann equation with three-phonon, four-phonon and isotope scattering but none by electrons, and wave-like tunnelling between branches, on forces from r²SCAN", "program": "The DFT code, phono3py 4.13 and FourPhonon 1.3, with our own scripts for the force constants", "known_error": "In our test on six metals, against the lattice's part in published calculations that have the electrons' scattering, three came within 15% and three were about 2 to 4 times too high, and four carbides and nitrides that we checked for their high values were 4 to 9 times too high."}, "notes": ["The conductivity is a mean over directions, for the perfect lattice as it is at 0 K, whether or not that survives to this temperature.", "The force constants were fitted to the forces in 72 randomly displaced supercells, without the long-range forces of Born charges, which need a gap.", "In r²SCAN the crystal has no gap, or one of under 0.1 eV. Heat that electrons carry, which is most of a good metal's, is left out, and so is their scattering of phonons. In our test, InAs, InSb and black phosphorus, whose calculated gaps are under 0.1 eV, came within 13% of their measured conductivities. Cu, TiC and θ-TaN came within 15% of the lattice's part in published calculations that have that scattering, but W was 4 times as high. Al was about 2 to 3.5 times as high as published even without it.", "The strongest bonds set the cubic forces' share, which says little of a loosely held atom.", "The carriers' medians are weighted by the heat that each mode carries, and that of the free path needn't be the product of the other two. These medians follow whichever modes still carry the heat, so more scattering can raise them.", "Branches are counted from the lowest at each wavevector.", "The phonons' mesh has 9,261 wavevectors, and a listed mode's share of the heat is that of all its equivalent wavevectors together. The modes nearest Γ also stand for the longer waves that the mesh misses, so their shares, and those of the lowest frequencies, depend on the mesh. The four-phonon rates are sampled at random, so the lifetime and share of a mode that is scattered mostly that way can be far off.", "The grains' walls are taken to scatter every phonon.", "The heat capacity and the diffusivity too are the vibrations' alone.", "The supercells' electrons are smeared by 0.2 eV, which weakens any anomaly that comes from the Fermi surface.", "Wavevectors q are in the reciprocal axes of the conventional cell."], "caution": "Some of these results are doubtful; see the notes after them.", "structure": {"cell": {"a": 4.482}, "sites": [["Nb", "4a", 0, 0, 0], ["C", "4b", 0.5, 0.5, 0.5]], "relaxed_in": "r²SCAN", "starting_structure": "a measured one from the Crystallography Open Database"}, "values": {"conductivity_W_per_m_K": 230, "isotopically_pure_conductivity_W_per_m_K": 230, "conductivity_in_100_nm_grains_W_per_m_K": 68, "lattice_thermal_diffusivity_mm2_per_s": 83, "isochoric_heat_capacity_MJ_per_m3_K": 2.75, "heat_carriers": {"median_free_path_nm": 260, "median_speed_km_per_s": 3.2, "median_lifetime_ps": 79, "percent_of_heat_capacity_that_carries_half_the_heat": 5.2}, "frequency_below_which_heat_is_carried_cm-1": {"50%": 157, "90%": 204}, "percent_of_heat_by_frequency_cm-1": {"0 to 125": 18, "125 to 150": 25, "150 to 175": 27, "175 to 200": 18, "200 to 225": 9, "over 225": 4}, "percent_of_heat_by_branch": {"1": 26, "2": 44, "3": 27, "4": 1, "5": 1, "6": 1}, "modes_that_carry_the_most_heat": [{"branch": 3, "at": "q = (1/7, 1/7, 1/21)", "equivalent_wavevectors": 24, "frequency_cm-1": 124, "speed_km_per_s": 7.5, "lifetime_ps": 190, "percent_of_heat": 2.9}, {"branch": 3, "at": "q = (4/21, 2/21, 0)", "equivalent_wavevectors": 24, "frequency_cm-1": 127, "speed_km_per_s": 6.9, "lifetime_ps": 150, "percent_of_heat": 2.0}, {"branch": 3, "at": "q = (5/21, 1/7, 1/21)", "equivalent_wavevectors": 48, "frequency_cm-1": 161, "speed_km_per_s": 6.0, "lifetime_ps": 100, "percent_of_heat": 1.9}, {"branch": 3, "at": "q = (4/21, 2/21, 2/21)", "equivalent_wavevectors": 24, "frequency_cm-1": 138, "speed_km_per_s": 7.0, "lifetime_ps": 150, "percent_of_heat": 1.9}, {"branch": 2, "at": "q = (3/7, 1/7, 1/21)", "equivalent_wavevectors": 48, "frequency_cm-1": 146, "speed_km_per_s": 3.4, "lifetime_ps": 270, "percent_of_heat": 1.4}, {"branch": 2, "at": "q = (1/3, 5/21, 1/21)", "equivalent_wavevectors": 48, "frequency_cm-1": 137, "speed_km_per_s": 3.7, "lifetime_ps": 220, "percent_of_heat": 1.4}, {"branch": 2, "at": "q = (3/7, 5/21, 1/21)", "equivalent_wavevectors": 48, "frequency_cm-1": 157, "speed_km_per_s": 3.2, "lifetime_ps": 270, "percent_of_heat": 1.2}, {"branch": 1, "at": "q = (2/7, 4/21, 0)", "equivalent_wavevectors": 24, "frequency_cm-1": 116, "speed_km_per_s": 4.0, "lifetime_ps": 280, "percent_of_heat": 1.2}], "heat_capacity_weighted_anharmonic_linewidth_percent_of_frequency": 0.15, "cubic_forces_at_classical_thermal_displacements_percent_of_harmonic": 12, "four_phonon_percent_of_heat_carrying_phonons_scattering": 56, "tunnelling_percent_of_conductivity": 0}, "measured": ["Measured: thermal conductivity 0.14 W/(cm K) (NaCl type).", "Measured: thermal conductivity 0.14 W/(cm K), or 14 W/(m K) (fcc B1, 298 K)."], "ground_state": {"method": "r²SCAN", "program": "dft", "energy_above_hull_meV_per_atom": 5, "magnetic_order": "none"}, "notes_on_the_results": {"notes": ["Its phonons live so long that scattering by electrons, which is left out, may well dominate. So the conductivity may be several times too high, and fall too fast with temperature.", "The conductivity would be 15% lower in the relaxation-time approximation.", "No value is given without four-phonon scattering, since it came out over three times as high or unphysical, as can happen where a mode has almost no three-phonon decay on the mesh.", "A separate calculation of its harmonic spectrum, by frozen waves, found no imaginary mode at its own wavevectors."]}, "run_times": {"this_property": ["Drawing of randomly displaced supercells: 1 s on 4 vCPUs (AMD EPYC).", "r²SCAN single point, 72 runs: from 4 s (18 atoms, 90 k-points) to 97 s (32 atoms, 72 k-points) on 16 vCPUs, summing to 18 min.", "r²SCAN single point, 4 runs: from 9 s (16 atoms, 96 k-points) to 26 s (18 atoms, 72 k-points) on 4 vCPUs, summing to 57 s.", "phono3py and FourPhonon, phonon Boltzmann transport with three-phonon scattering and randomly sampled four-phonon processes, after a fit of force constants to given forces (2 atoms, 9,261 three-phonon q-points): 2.2 min on 16 vCPUs (AMD EPYC).", "Together these used 5.5 vCPU-hours."]}}